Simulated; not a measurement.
{"formula": "CaPdP", "space_group": "I4_1md", "property": "orbital make-up of the electronic states", "method": {"name": "r²SCAN, with Löwdin's projections of the states", "program": "our DFT code", "known_error": "In our tests on 61 crystals, our DFT code and VASP agreed within 0.05 eV on a centre and 1 point on a share nine times in ten, but another choice of orbitals often changes a share by 10 to 60% of itself, and typically moves a centre by 0.1 eV, or by 0.3 for an early metal's d and 0.7 for a metal's p."}, "notes": ["Our DFT code projects the states on free atoms' orbitals, made orthogonal by Löwdin's method, and our own script averages over energy, so counts and shares are approximate.", "A shell's centre is the mean energy of the middle 80% of its filled states, over all its element's atoms, and its marks are the means around their 10% and 90% points. Its count includes its share of the bonds, so a formally empty shell has one too.", "Energies are from the Fermi level, and states are counted down to −12 eV, or −17 for P 3p. A shell may have gaps between its marks, so its centre is a mean and needn't be a level. Weight in a distant band can pull a mark far out, and the centre too.", "Densities of states are of both spins, and are converged to about 5%, except beside narrow peaks and in dips. Those at the Fermi level are averaged over about 0.1 eV, so beside a steep edge they take in its tail.", "The rest of the states lies in shells that aren't named, such as most elements' outer s, or in no orbital, as between the atoms. Most metals' empty p shells aren't projected on, so their neighbours' counts and shares take in part of that weight.", "The empty d shell of Ca is projected on for the shares, and not for the counts.", "The d shell of Ca is wide enough to take in part of the neighbours' states, so its weight at the Fermi level can be too high."], "caution": "The crystal's structure or ground state is in some doubt; see the notes after the results.", "structure": {"cell": {"a": 4.069, "c": 14.257}, "sites": [["Ca", "4a", 0, 0, 0], ["Pd", "4a", 0, 0, 0.4158], ["P", "4a", 0, 0, 0.5814]], "relaxed_in": "r²SCAN", "starting_structure": "a calculated one from the Alexandria database"}, "values": {"filled_shells": {"Pd 4d": {"electrons_per_atom": 9.4, "centre_eV": -3.55, "lower_mark_eV": -5.2, "upper_mark_eV": -1.7}, "P 3p": {"electrons_per_atom": 4.2, "centre_eV": -3.14, "lower_mark_eV": -5.3, "upper_mark_eV": -0.6}}, "states_at_the_fermi_level_per_eV_per_atom": 0.33, "mean_states_per_eV_per_atom_in_ranges_from_the_fermi_level": {"−1.5 to 0 eV": 0.55, "−0.3 to 0 eV": 0.39, "0 to 0.3 eV": 0.32, "0 to 1.5 eV": 0.3}, "shares_at_the_fermi_level_percent": {"P 3p": 46, "Pd 4d": 28, "Ca 3d": 17, "the rest": 10}, "states_at_the_fermi_level_per_eV_per_atom_of_its_element": {"Ca 3d": 0.17, "Pd 4d": 0.28, "P 3p": 0.45}}, "ground_state": {"method": "r²SCAN", "program": "our DFT code", "energy_above_hull_meV_per_atom": 5, "magnetic_order": "none"}, "notes_on_the_results": {"notes": ["Within 1.5 eV of the Fermi level the density of states, per eV and atom and averaged over about 0.1 eV, is highest (0.72) at −0.90 eV. Within 1.5 eV of the Fermi level it is lowest (0.22) at +1.35 eV.", "The remaining notes are on the crystal's structure and ground state.", "The crystal lies 5 meV per atom above another structure of this formula, one built by analogy with a form of CaPtP, in space group Pmc2_1."]}, "run_times": {"this_property": ["Our DFT code, r²SCAN single point with density of states, 2 runs (6 atoms, 9×9×9 k-mesh, 17×17×17 k-mesh for the density of states): 20 to 23 s each on 16 vCPUs (AMD EPYC).", "Of these, the runs added for the analysis of the shells (methods run: r²SCAN) used 6.1 vCPU-minutes.", "Of these, the runs added for the analysis of the Fermi level (methods run: r²SCAN) used 5.3 vCPU-minutes.", "A calculation may also rest on runs that weren't added for it."]}}